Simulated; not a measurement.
{"formula": "Ca2Fe7O11", "space_group": "C2/m", "property": "altermagnetism and spin splitting", "method": {"name": "r²SCAN+U (U = 2.5 eV on Fe)", "program": "dft", "known_error": "Its classing of a given order agreed with a second analysis for all 137 antiferromagnets in our tests, so it is as sure as the calculated order and structure."}, "notes": ["In the calculated order, spins are opposed in all of the Fe2–Fe2 pairs at 3.01 Å and in none of the Fe1–Fe1 pairs at 3.03 Å. An element's sites are numbered as they come in the structure. The real crystal's pattern can be another.", "The remaining notes are on the crystal's structure and ground state.", "In our tests on oxides, the gap in r²SCAN with a U missed measured ones by 0.5 eV on average, and was about as often too wide as too narrow.", "r²SCAN+U can choose the wrong magnetic order, or give one to a crystal that really has none."], "caution": "The crystal's structure or ground state is in some doubt; see the notes after the results.", "structure": {"cell": {"a": 10.196, "b": 3.03, "c": 14.114, "beta": 101.69}, "sites": [["Ca", "4i", 0.4107, 0, 0.7743], ["Fe", "2a", 0, 0, 0], ["Fe", "4i", 0.1264, 0, 0.453], ["Fe", "4i", 0.2976, 0, 0.1006], ["Fe", "4i", 0.3725, 0, 0.3545], ["O", "2d", 0, 0.5, 0.5], ["O", "4i", 0.0035, 0, 0.6719], ["O", "4i", 0.0614, 0, 0.8775], ["O", "4i", 0.2352, 0, 0.5938], ["O", "4i", 0.2589, 0, 0.2279], ["O", "4i", 0.3342, 0, 0.9502]], "relaxed_in": "r²SCAN+U (U = 2.5 eV on Fe)", "starting_structure": "a calculated one from the Materials Project"}, "values": {"is_altermagnet": false, "largest_spin_moment_within_a_sphere_μB": 3.88}, "ground_state": {"method": "r²SCAN+U", "program": "dft", "energy_above_hull_meV_per_atom": 13, "magnetic_order": "antiferromagnetic"}, "notes_on_the_results": {"notes": ["It isn't an altermagnet, since a translation takes one spin's atoms to the other's, which makes the two spins' bands the same at every k-point. None of the orders that were searched is one.", "The remaining notes are on the crystal's structure and ground state.", "The lowest calculated mixture of competing phases rests on the fitted energy of Fe, with which that metal's compounds are usually off by 0.1 eV for each of its atoms, and seldom by over 0.3. Alloys and other metal-rich compounds of Fe are left out in r²SCAN+U, and one of them might lower the mixture."]}}